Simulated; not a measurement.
{"formula": "CaPd12Bi3", "space_group": "P4/mmm", "property": "Bader charges", "method": {"name": "r²SCAN, with Bader's analysis of the density", "program": "our DFT code", "known_error": "In our tests on over 100 crystals, our DFT code's and VASP's mean charges of an element differed by 0.01 e in the median, and by about 0.3 e at most, in perchlorates, where our DFT code's match a calculation with all the electrons."}, "notes": ["Sites are numbered by element in the order of the structure's list, and are given only where an element's atoms differ by 0.05 e or more.", "A Bader charge is not an oxidation state: in a salt it's usually smaller, and in an alloy it also counts how the atoms share the space.", "Our own script averages the atoms' charges, and gives any maximum of the density on a bond between two like atoms of a non-metal or metalloid to those atoms.", "Electrons between the atoms, as in an electride, count as an atom's unless the density has a maximum there.", "The values leave out spin–orbit coupling."], "structure": {"cell": {"a": 4.099, "c": 16.363}, "sites": [["Ca", "1a", 0, 0, 0], ["Pd", "1c", 0.5, 0.5, 0], ["Pd", "1d", 0.5, 0.5, 0.5], ["Pd", "2h", 0.5, 0.5, 0.2552], ["Pd", "4i", 0, 0.5, 0.1269], ["Pd", "4i", 0, 0.5, 0.3754], ["Bi", "1b", 0, 0, 0.5], ["Bi", "2g", 0, 0, 0.2442]], "relaxed_in": "r²SCAN", "starting_structure": "a calculated one from the Alexandria database"}, "values": {"mean_charges_e": {"Ca": 1.33, "Pd": -0.28, "Bi": 0.7}, "charges_of_unlike_sites_e": {"Pd1": -0.48, "Pd2": -0.22, "Pd3": -0.23, "Pd4": -0.36, "Pd5": -0.21}, "mean_basin_volumes_Å3": {"Ca": 11.4, "Pd": 17.3, "Bi": 18.6}}, "ground_state": {"method": "r²SCAN", "program": "our DFT code", "energy_above_hull_meV_per_atom": 15, "magnetic_order": "none"}, "run_times": {"this_property": ["Our DFT code, r²SCAN single point with Bader charges (16 atoms, 768 k-points): 26 s on 16 vCPUs (Intel Xeon)."]}}